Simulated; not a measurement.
{"formula": "Y3ScC2", "space_group": "C2/m", "property": "orbital make-up of the electronic states", "method": {"name": "r²SCAN+rVV10, with Löwdin's projections of the states", "program": "our DFT code", "known_error": "In our tests on 61 crystals, our DFT code and VASP agreed within 0.05 eV on a centre and 1 point on a share nine times in ten, but another choice of orbitals often changes a share by 10 to 60% of itself, and typically moves a centre by 0.1 eV, or by 0.3 for an early metal's d and 0.7 for a metal's p."}, "notes": ["Our DFT code projects the states on free atoms' orbitals, made orthogonal by Löwdin's method, and our own script averages over energy, so counts and shares are approximate.", "A shell's centre is the mean energy of the middle 80% of its filled states, over all its element's atoms, and its marks are the means around their 10% and 90% points. Its count includes its share of the bonds, so a formally empty shell has one too.", "Energies are from the Fermi level, and states are counted down to −17 eV. A shell may have gaps between its marks, so its centre is a mean and needn't be a level. Weight in a distant band can pull a mark far out, and the centre too.", "Densities of states are of both spins, and are converged to about 5%, except beside narrow peaks and in dips. Those at the Fermi level are averaged over about 0.1 eV, so beside a steep edge they take in its tail.", "The rest of the states lies in shells that aren't named, such as most elements' outer s, or in no orbital, as between the atoms. Most metals' empty p shells aren't projected on, so their neighbours' counts and shares take in part of that weight.", "The d shells of Y and Sc are wide enough to take in part of the neighbours' states, so their weight in the filled states and at the Fermi level can be too high.", "The remaining notes are on the crystal's structure and ground state.", "r²SCAN+rVV10 can give a metal moments that are too large, or that the real one lacks, and can choose the wrong order."], "structure": {"cell": {"a": 15.675, "b": 3.544, "c": 12.248, "beta": 130.19}, "sites": [["Y", "4i", 0.1351, 0, 0.4512], ["Y", "4i", 0.1379, 0, 0.9465], ["Y", "4i", 0.3624, 0, 0.8006], ["Sc", "4i", 0.3486, 0, 0.2911], ["C", "4i", 0.2452, 0, 0.8671], ["C", "4i", 0.2522, 0, 0.3744]], "relaxed_in": "r²SCAN+rVV10", "starting_structure": "a calculated one from the Alexandria database"}, "values": {"filled_shells": {"Y 4d": {"electrons_per_atom": 1.9, "centre_eV": null, "lower_mark_eV": null, "upper_mark_eV": -0.3}, "Sc 3d": {"electrons_per_atom": 1.6, "centre_eV": -1.77, "lower_mark_eV": null, "upper_mark_eV": -0.3}, "C 2p": {"electrons_per_atom": 3.4, "centre_eV": -2.1, "lower_mark_eV": -3.2, "upper_mark_eV": -1.2}}, "states_at_the_fermi_level_per_eV_per_atom": 0.41, "mean_states_per_eV_per_atom_in_ranges_from_the_fermi_level": {"−1.5 to 0 eV": 0.53, "−0.3 to 0 eV": 0.39, "0 to 0.3 eV": 0.5, "0 to 1.5 eV": 0.72}, "shares_at_the_fermi_level_percent": {"Y 4d": 68, "Sc 3d": 17, "C 2p": 4, "the rest": 11}, "states_at_the_fermi_level_per_eV_per_atom_of_its_element": {"Y 4d": 0.55, "Sc 3d": 0.42, "C 2p": 0.055}}, "ground_state": {"method": "r²SCAN+rVV10", "program": "our DFT code", "energy_above_hull_meV_per_atom": 23, "magnetic_order": "ferromagnetic", "kind_of_order_is_decided_in_this_method": false}, "notes_on_the_results": {"notes": ["Part of Y 4d lies far down, among the s bands, which pull its lower mark down to −6.9 eV, and can pull its centre too, which comes out at −1.95 eV, so neither is given as a value.", "Part of Sc 3d lies far down, among the s bands, which pull its lower mark down to −6.0 eV, so that isn't given as a value.", "Within 1.5 eV of the Fermi level the density of states, per eV and atom and averaged over about 0.1 eV, is highest (1.51) at the lower end of that range. Within 1.5 eV of the Fermi level it is lowest (0.15) at −1.25 eV."]}, "run_times": {"this_property": ["Our DFT code, r²SCAN+rVV10 single point with density of states (12 atoms, 11×11×11 k-mesh, 19×19×19 k-mesh for the density of states, spin-polarised): 9.1 min on 16 vCPUs (AMD EPYC)."]}}